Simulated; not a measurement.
{"material": "amorphous Y₀.₉La₀.₁O₁.₂₉N₀.₁₄ on SiGe", "family": "amorphous insulators on silicon, germanium and other cubic channels", "design": {"channel": "SiGe", "host": "Y", "guest": "La", "share": 0.1, "nitrogen": 0.1}, "what": "one cell of amorphous Y₀.₉La₀.₁O₁.₂₉N₀.₁₄", "formula": "La4Y36N6O51", "method": "Quenched from the melt with the learned potential PET-MAD, which also gave the vibrations, and relaxed with its cell in r²SCAN (our DFT code). The gap with vibrations is from one snapshot, so its difference from the gap at rest is noisy. A gap is at Γ. It passes over one filled level for every 20 anions, and up to as many empty ones that are spread over fewer than ten atoms. The optical permittivity is from r²SCAN in VASP.", "check_against_measurements": {"summary": "This method failed its check, against internal photoemission from one group on 12 channels and photoemission from seven groups on silicon. Between channels, a change in the insulator's conduction edge over the channel's valence edge was 0.68 eV off (root mean square), where 0.5 was allowed and predicting no change gives 0.70. A change of insulator was 0.69 eV off for electrons, against 0.64, and 0.87 for holes, against 0.92. Without silica, both were about twice as far off as predicting no change. Against internal photoemission, the conduction edges of insulators other than silica lay 0.5 eV too low on silicon, on average, and 0.5 eV too high on germanium. Barriers for holes were 0.7 eV too high on average, and Al₂O₃'s and HfO₂'s on silicon 0.9 to 2.3 eV too high. Nine of the alloy channels weren't compared, SiGe among them. The channel's gap, which the barrier for electrons subtracts, is unchecked, as are the density, the permittivity and the bonds.", "properties": {}}, "caveats": ["By our own rule, a cell is partly crystallised if its cations' strongest Bragg peak is over half a perfect crystal's. Glassy ones have 0.15 to 0.4 of it, and some lie between.", "The hybrid's gaps of these glasses can miss those of real films by about 2 eV either way. Silica's is 9.9 eV against a measured 8.9 (Afanas'ev and Stesmans, 2000)."], "quench_ps": 14.1, "partly_crystallised": false, "density_g_cm3": 4.851, "optical_permittivity_zz": 3.98, "gap_ev": {"r2scan": 2.692, "hse06": 3.486, "dielectric_dependent_pbe0": 4.22, "dielectric_dependent_pbe0_with_vibrations": 4.084}, "cations": {"La": {"anions_around": 5.75, "median_bond_angstrom": 2.437}, "Y": {"anions_around": 5.694, "median_bond_angstrom": 2.276}}, "largest_force_left_ev_angstrom": 0.037, "structure_from_learned_potential": {"lattice_angstrom": [[11.686, 0.0, 0.0], [0.0, 11.686, 0.0], [0.0, 0.0, 11.686]], "sites_fractional": [["O", 0.8552, 0.3361, 0.2682], ["Y", 0.4075, 0.1466, 0.6743], ["La", 0.139, 0.4114, 0.2186], ["La", 0.8196, 0.9114, 0.2054], ["O", 0.5763, 0.3494, 0.4388], ["O", 0.3556, 0.1246, 0.301], ["O", 0.7036, 0.2263, 0.08], ["Y", 0.663, 0.2753, 0.8783], ["O", 0.581, 0.8066, 0.4727], ["Y", 0.5941, 0.5194, 0.0866], ["O", 0.518, 0.275, 0.7441], ["Y", 0.7622, 0.7434, 0.5496], ["Y", 0.219, 0.9216, 0.6749], ["O", 0.2777, 0.2255, 0.8195], ["O", 0.3465, 0.9457, 0.5135], ["O", 0.6901, 0.8797, 0.681], ["O", 0.4011, 0.6272, 0.376], ["Y", 0.9851, 0.6996, 0.7506], ["O", 0.1128, 0.0276, 0.5533], ["O", 0.0621, 0.2621, 0.5202], ["O", 0.5618, 0.4385, 0.9158], ["La", 0.1901, 0.3928, 0.6614], ["O", 0.7883, 0.4909, 0.0905], ["Y", 0.6379, 0.2762, 0.5873], ["O", 0.7117, 0.9026, 0.0207], ["Y", 0.6349, 0.5625, 0.783], ["Y", 0.0965, 0.0645, 0.1658], ["N", 0.555, 0.0818, 0.5546], ["O", 0.1035, 0.2263, 0.278], ["Y", 0.473, 0.0075, 0.3807], ["O", 0.5091, 0.7145, 0.7822], ["O", 0.0229, 0.5486, 0.2996], ["Y", 0.4983, 0.8747, 0.6396], ["N", 0.3746, 0.9733, 0.7615], ["Y", 0.8199, 0.5418, 0.2748], ["Y", 0.322, 0.6859, 0.7862], ["Y", 0.78, 0.9571, 0.8243], ["O", 0.0428, 0.3068, 0.7621], ["N", 0.2776, 0.5043, 0.8147], ["Y", 0.8735, 0.311, 0.0714], ["O", 0.8406, 0.3252, 0.8928], ["O", 0.2245, 0.163, 0.0618], ["O", 0.9562, 0.7763, 0.5831], ["Y", 0.8988, 0.4385, 0.7611], ["Y", 0.3905, 0.3573, 0.8916], ["Y", 0.0524, 0.7257, 0.209], ["Y", 0.1089, 0.2278, 0.9297], ["O", 0.8334, 0.6051, 0.4519], ["O", 0.5153, 0.3641, 0.1935], ["Y", 0.2991, 0.7746, 0.4334], ["O", 0.4601, 0.1881, 0.002], ["O", 0.7187, 0.3968, 0.7103], ["O", 0.1045, 0.0441, 0.8153], ["O", 0.3112, 0.266, 0.5675], ["O", 0.0066, 0.8953, 0.1257], ["Y", 0.5427, 0.7186, 0.3003], ["Y", 0.2301, 0.1967, 0.4225], ["Y", 0.6025, 0.0629, 0.0518], ["N", 0.1133, 0.7727, 0.3843], ["O", 0.984, 0.1352, 0.039], ["O", 0.8558, 0.0589, 0.682], ["O", 0.8009, 0.6255, 0.7179], ["O", 0.0428, 0.5379, 0.6426], ["Y", 0.848, 0.6557, 0.0029], ["Y", 0.0677, 0.9053, 0.9397], ["Y", 0.7338, 0.0202, 0.5397], ["Y", 0.3334, 0.051, 0.9381], ["O", 0.6261, 0.5538, 0.2797], ["O", 0.6664, 0.0894, 0.8748], ["O", 0.3978, 0.8525, 0.2873], ["O", 0.4565, 0.9322, 0.0237], ["N", 0.8588, 0.7143, 0.1864], ["O", 0.6241, 0.0484, 0.2514], ["O", 0.7766, 0.1947, 0.4741], ["O", 0.9092, 0.8175, 0.8811], ["O", 0.1862, 0.6681, 0.0874], ["Y", 0.3371, 0.8065, 0.1187], ["Y", 0.0033, 0.9118, 0.4535], ["La", 0.6644, 0.2494, 0.2819], ["Y", 0.3646, 0.2519, 0.1563], ["O", 0.1529, 0.7859, 0.8105], ["O", 0.9623, 0.0409, 0.3154], ["O", 0.2963, 0.3582, 0.3229], ["O", 0.2189, 0.9353, 0.0431], ["N", 0.4926, 0.6916, 0.1032], ["O", 0.3083, 0.7493, 0.6205], ["Y", 0.0187, 0.1401, 0.6704], ["Y", 0.5684, 0.7897, 0.9632], ["O", 0.813, 0.8885, 0.429], ["Y", 0.0134, 0.6216, 0.4766], ["Y", 0.9429, 0.2176, 0.3839], ["Y", 0.4584, 0.453, 0.3504], ["Y", 0.1584, 0.5256, 0.9663], ["O", 0.0537, 0.3807, 0.0386], ["O", 0.6789, 0.6399, 0.9428], ["O", 0.9814, 0.5684, 0.8913], ["O", 0.2884, 0.4023, 0.052]]}, "structure_after_r2scan": {"lattice_angstrom": [[11.908, 0.19, 0.206], [0.19, 11.553, 0.031], [0.206, 0.031, 11.593]], "sites_fractional": [["O", 0.8607, 0.3326, 0.2659], ["Y", 0.4107, 0.1487, 0.6763], ["La", 0.1318, 0.3883, 0.2201], ["La", 0.8219, 0.9105, 0.2093], ["O", 0.5684, 0.3537, 0.4403], ["O", 0.3673, 0.1348, 0.3073], ["O", 0.7054, 0.2262, 0.078], ["Y", 0.6624, 0.275, 0.8781], ["O", 0.5689, 0.8302, 0.4626], ["Y", 0.5979, 0.5203, 0.0882], ["O", 0.5166, 0.2803, 0.7435], ["Y", 0.7722, 0.7335, 0.555], ["Y", 0.2229, 0.9338, 0.6802], ["O", 0.2844, 0.226, 0.8266], ["O", 0.3252, 0.9776, 0.5051], ["O", 0.688, 0.8716, 0.6801], ["O", 0.4042, 0.6377, 0.3881], ["Y", 0.9942, 0.6968, 0.7485], ["O", 0.1015, 0.0236, 0.5561], ["O", 0.0457, 0.2601, 0.5328], ["O", 0.5607, 0.441, 0.917], ["La", 0.187, 0.3851, 0.6608], ["O", 0.7886, 0.4925, 0.0887], ["Y", 0.6357, 0.2786, 0.5859], ["O", 0.7095, 0.8946, 0.0178], ["Y", 0.6366, 0.5609, 0.7846], ["Y", 0.0961, 0.0607, 0.1681], ["N", 0.5543, 0.0826, 0.5564], ["O", 0.1105, 0.2039, 0.2978], ["Y", 0.481, 0.0104, 0.3838], ["O", 0.5082, 0.7114, 0.7815], ["O", 0.0252, 0.5448, 0.2905], ["Y", 0.5005, 0.8714, 0.644], ["N", 0.378, 0.975, 0.7651], ["Y", 0.8219, 0.5415, 0.2718], ["Y", 0.3229, 0.6866, 0.784], ["Y", 0.7794, 0.948, 0.8204], ["O", 0.0455, 0.3059, 0.7709], ["N", 0.2752, 0.5065, 0.8079], ["Y", 0.8733, 0.3114, 0.0651], ["O", 0.8359, 0.324, 0.8868], ["O", 0.2263, 0.1684, 0.0744], ["O", 0.9521, 0.7663, 0.5798], ["Y", 0.8978, 0.4392, 0.7562], ["Y", 0.3919, 0.3634, 0.8892], ["Y", 0.054, 0.7223, 0.2036], ["Y", 0.1171, 0.2284, 0.9335], ["O", 0.8405, 0.5934, 0.4531], ["O", 0.5174, 0.3691, 0.1934], ["Y", 0.2963, 0.7885, 0.4341], ["O", 0.4645, 0.1919, 0.0026], ["O", 0.7193, 0.395, 0.7067], ["O", 0.1049, 0.0441, 0.8163], ["O", 0.2976, 0.2478, 0.5674], ["O", 0.0084, 0.895, 0.1252], ["Y", 0.5398, 0.7249, 0.3013], ["Y", 0.2266, 0.1489, 0.4393], ["Y", 0.6043, 0.0623, 0.0535], ["N", 0.1152, 0.7733, 0.3797], ["O", 0.9895, 0.1415, 0.0453], ["O", 0.8549, 0.046, 0.6723], ["O", 0.8054, 0.6224, 0.7215], ["O", 0.0439, 0.5343, 0.6368], ["Y", 0.8444, 0.661, 0.9988], ["Y", 0.0744, 0.8982, 0.9407], ["Y", 0.7286, 0.0148, 0.5354], ["Y", 0.3397, 0.0571, 0.9443], ["O", 0.6296, 0.5595, 0.2801], ["O", 0.6704, 0.0872, 0.8735], ["O", 0.3938, 0.8604, 0.2875], ["O", 0.4583, 0.9366, 0.0302], ["N", 0.8638, 0.7136, 0.1835], ["O", 0.6295, 0.0489, 0.2518], ["O", 0.7696, 0.1915, 0.4687], ["O", 0.9162, 0.8193, 0.8789], ["O", 0.182, 0.6843, 0.066], ["Y", 0.3367, 0.8103, 0.1209], ["Y", 0.9972, 0.9084, 0.4579], ["La", 0.6665, 0.2526, 0.2815], ["Y", 0.3679, 0.2586, 0.1619], ["O", 0.1544, 0.785, 0.7993], ["O", 0.9554, 0.0368, 0.3191], ["O", 0.2958, 0.3792, 0.3097], ["O", 0.2205, 0.94, 0.04], ["N", 0.4909, 0.6928, 0.1053], ["O", 0.3247, 0.7683, 0.6198], ["Y", 0.0075, 0.1397, 0.679], ["Y", 0.5657, 0.791, 0.9614], ["O", 0.8127, 0.8776, 0.4275], ["Y", 0.0172, 0.6137, 0.4688], ["Y", 0.9407, 0.2151, 0.3909], ["Y", 0.4515, 0.4587, 0.3498], ["Y", 0.1558, 0.526, 0.9641], ["O", 0.0508, 0.382, 0.0364], ["O", 0.6785, 0.6401, 0.942], ["O", 0.9797, 0.5677, 0.8881], ["O", 0.2818, 0.4035, 0.0473]]}, "run_times": ["r²SCAN and HSE06 on the channel's crystal in our DFT code (8 atoms): 40 s on 16 vCPUs (AMD EPYC).", "melt, quench and vibrations of the glass with PET-MAD, 6 runs (97 atoms): 1,808 to 3,232 s each on 4 vCPUs (AMD EPYC).", "r²SCAN relaxation of the glass in our DFT code, 6 runs (97 atoms): 162 to 322 s each on 16 vCPUs (AMD EPYC, Intel Xeon).", "levels of the glass in our DFT code, once with HSE06 and twice with dielectric-dependent PBE0, 6 runs (97 atoms): 227 to 491 s each on 16 vCPUs (AMD EPYC, Intel Xeon).", "melt and quench of the insulator on the channel with PET-MAD, 10 runs (220 atoms): 570 to 2,339 s each on 16 vCPUs (AMD EPYC, Intel Xeon).", "r²SCAN relaxation of the stack in our DFT code, 10 runs (220 atoms): 205 to 531 s each on 16 vCPUs (AMD EPYC, Intel Xeon)."]}